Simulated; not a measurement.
{"material": "amorphous Hf₈₃Zr₁₇ oxide", "nominal_atomic_percent": {"Hf": 27.67, "O": 66.67, "Zr": 5.67}, "how_its_cells_were_made": "The learned potential PET-MAD-S 1.6 cooled 6 melts of about 101 atoms (starting temperature 4200 to 4400 K) at 93 to 97 K/ps, with its pressure corrected to DFT's, to 45% of their starting temperature, and then to 300 K in a few ps. VASP, in r²SCAN+rVV10 without spin, then relaxed each glass's atoms and volume at 0 K. Springs kept the hot anions from pairing. So fast a quench leaves more disorder than a real glass has, and the composition may really crystallise or unmix.", "cell": "Number 6 of 6. One cell's values scatter about the glass's.", "atoms_in_the_cell": {"Hf": 28, "O": 66, "Zr": 5}, "structure": {"method": "A learned potential's quench, last relaxed in r²SCAN+rVV10 by our DFT code.", "cubic_cell_side_angstrom": 10.529, "positions_angstrom": {"Hf": [[10.02, 0.16, 5.23], [4.72, 1.69, 3.38], [1.26, 2.41, 3.59], [3.47, 5.66, 3.63], [7.92, 9.62, 8.63], [2.8, 0.09, 5.7], [8.03, 9.39, 2.37], [1.48, 8.12, 10.15], [4.76, 8.8, 3.6], [0.95, 0.51, 8.37], [6.39, 4.2, 5.31], [4.55, 8.84, 8.89], [4.9, 7.05, 0.99], [2.87, 0.3, 0.75], [0.49, 5.43, 5.33], [3.02, 3.41, 6.4], [6.68, 0.02, 5.65], [10.39, 8.06, 7.29], [8.07, 5.74, 2.93], [8.49, 2.25, 8.1], [0.87, 4.86, 8.96], [5.83, 0.96, 0.22], [3.1, 7.42, 6.26], [9.88, 1.79, 0.48], [8.6, 5.43, 7.78], [8.1, 6.9, 10.51], [5.3, 5.35, 8.39], [7.35, 7.58, 5.99]], "O": [[6.98, 6.08, 4.55], [4.22, 5.28, 1.8], [6.76, 8.78, 4.44], [9.21, 6.6, 6.11], [6.81, 2.41, 9.54], [1.19, 1.29, 10.26], [9.81, 2.0, 4.27], [6.59, 0.51, 2.21], [6.67, 5.9, 6.94], [4.19, 6.89, 7.85], [3.26, 1.97, 4.79], [10.06, 9.0, 3.81], [1.51, 9.46, 1.35], [8.17, 0.17, 4.28], [9.7, 6.06, 9.44], [9.01, 5.08, 1.16], [6.12, 10.25, 9.16], [1.09, 7.29, 5.94], [3.54, 7.57, 2.51], [1.45, 6.4, 3.57], [1.68, 4.54, 0.27], [7.43, 3.87, 3.45], [8.04, 8.96, 0.12], [4.03, 1.79, 10.37], [2.7, 5.39, 5.69], [6.02, 8.32, 2.09], [4.66, 4.09, 4.27], [1.29, 0.46, 4.29], [4.53, 7.09, 4.87], [6.38, 1.99, 4.71], [0.75, 7.07, 1.2], [0.0, 9.18, 8.99], [9.28, 0.41, 1.85], [8.85, 9.26, 6.45], [2.5, 4.08, 8.17], [8.06, 2.52, 1.18], [3.39, 7.54, 10.24], [2.78, 1.97, 2.09], [9.84, 5.16, 3.71], [7.93, 3.69, 6.77], [4.79, 10.49, 4.97], [8.62, 7.49, 2.07], [2.42, 1.44, 7.22], [3.96, 10.48, 2.63], [1.35, 6.9, 8.49], [3.6, 9.25, 7.07], [6.68, 5.88, 1.28], [4.56, 9.8, 0.3], [7.42, 0.8, 7.27], [4.86, 4.44, 10.09], [1.22, 3.5, 5.28], [2.19, 4.2, 2.84], [5.95, 7.34, 9.73], [7.26, 5.11, 9.33], [4.98, 3.93, 6.92], [5.41, 2.77, 1.69], [6.3, 8.94, 7.07], [9.03, 0.7, 9.43], [10.07, 1.33, 7.06], [0.12, 2.96, 1.97], [10.45, 4.76, 7.18], [9.84, 3.28, 9.34], [2.7, 8.83, 4.58], [8.3, 7.59, 8.26], [2.51, 9.81, 9.34], [0.95, 9.76, 6.61]], "Zr": [[3.44, 3.6, 0.88], [1.26, 8.41, 3.07], [6.83, 3.92, 0.48], [8.11, 1.96, 3.16], [0.49, 5.16, 1.91]]}}, "density": {"method": "The volume that VASP's r²SCAN+rVV10 gave after the learned potential's quench.", "known_error": "It was 4% from the measured density (root mean square) in 45 oxide glasses and dense films.", "g_per_cm3": 9.26}, "thermal_conductivity": {"method": "Calculated by the harmonic theory of Allen and Feldman, in r²SCAN+rVV10 without spin, by our plane-wave PAW DFT code. That relaxed the cell's atoms again at its volume, to 0.003 eV/Å, and found its force constants by perturbation theory, at 500 eV and Γ. They were interpolated to 4×4×4 wavevectors, with the long-ranged forces of the Born charges. A mode's diffusivity sums its couplings to the others by the heat flux, and we gave that sum's delta function a Gaussian's standard deviation of 1.2 meV, which is four spacings of the lower half of the modes. The modes have Bose–Einstein statistics, and the structure is frozen at every temperature. Anharmonicity, the long free paths of sound waves, any electrons' heat and a film's interfaces are left out.", "known_error": "It usually reads low, and it failed its check on films. For about 55 bulk oxide glasses at room temperature, it gave a median 0.8 of the measured value, and 0.65 to 1.1 for eight in ten. About a quarter of those were measured as diffusivities, which we multiplied by our own heat capacities. For 19 oxide and nitride films the median was 0.8 too, but that range was 0.5 to 1.6, and it predicted the changes between one laboratory's films no better than assuming none. In–Zn and In–Ga–Zn oxides read 0.45 to 0.75, and no oxide of Hf or Zr could be checked. Other temperatures are nearly unchecked, and the cold values can be much lower still, as Si₃N₄'s was at 100 K.", "at_300_k_w_per_m_k": 0.917, "along_x_y_and_z_at_300_k_w_per_m_k": [0.894, 0.947, 0.911], "by_temperature_w_per_m_k": {"100 K": 0.43, "150 K": 0.609, "200 K": 0.747, "250 K": 0.847, "300 K": 0.917, "400 K": 1.0, "500 K": 1.05, "600 K": 1.08}}, "dielectric_response": {"method": "Perturbation theory in r²SCAN+rVV10 by our DFT code, on a shifted 2×2×2 mesh, with the ions' part from the harmonic modes at Γ. One soft mode can dominate that part in a cell.", "known_error": "These weren't themselves checked against measurements. In 356 oxide cells both constants were a median 2% above those of a method in VASP, whose static constant erred by about 25% against measured oxides. That one was 1.6 to 1.8 times too high for five of nine films with much La or Zr, and only 0.4 to 0.6 of the four highest measured constants, those of Nb₂O₅, SrTa₂O₆, LaLuO₃ and a bismuth borate.", "electronic_dielectric_constant": 4.62, "static_dielectric_constant": 27.9, "mean_born_charges_e": {"Hf": 5.06, "O": -2.55, "Zr": 5.24}}, "run_times": ["r²SCAN+rVV10 relaxation, perturbation theory with a field and Allen–Feldman sums in our DFT code (99 atoms): 737 s on 16 vCPUs (AMD EPYC)."]}